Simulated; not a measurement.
{"formula": "Ho", "space_group": "P6_3/mmc", "property": "the elastic constants, and the bulk, shear and Young's moduli, in a hybrid", "method": {"name": "small strains in a hybrid, starting from the crystal as relaxed in r²SCAN0", "program": "dft", "run_in": "r²SCAN0", "by_quantity": ["elastic constant C₁₁, elastic constant C₁₂, elastic constant C₁₃, elastic constant C₃₃, elastic constant C₄₄, elastic constant C₆₆, isotropic Poisson's ratio, isotropic shear modulus, isotropic Young's modulus: r²SCAN0; perhaps far from converged in the k-mesh"], "in_general": "The crystal is strained slightly along each independent direction, in the hybrid that relaxed it and its own magnetic order. Each cell's atoms are relaxed on a coarse k-mesh, and r²SCAN's change of stress on a fine one corrects for that, except in a magnetic or correlated insulator, or where a strain nearly closes r²SCAN's gap. The moduli are Hill's means at 0 K. The DFT code relaxes the crystal and each strained cell's atoms, and gives the stresses. Our own scripts combine them and fit the constants.", "caveats": ["A hybrid's shear constants of a metal may be far from converged on this k-mesh, and any instability may be the mesh's. In one test in PBE0, C₁₁ − C₁₂ ran from −29 to +86 GPa over five meshes.", "Those differ slightly, which adds to the error of any difference between the runs, and can by itself fail a check.", "Our PAW files hold the 4f electrons of Ho in the core, as those of a trivalent ion, so its 4f moments and levels are left out unless a method treats that shell by name."]}, "caution": "Some of these results are doubtful; see the notes after them.", "values": {"bulk_modulus_in_GPa": 46, "shear_modulus_in_GPa": 38, "Young's_modulus_in_GPa": 89}, "structure": {"cell": {"a": 3.591, "c": 5.806}, "sites": [["Ho", "2c", "1/3", "2/3", 0.25]], "relaxed_in": "r²SCAN0", "starting_structure": "a measured one from the Crystallography Open Database"}, "notes_on_the_results": {"notes": ["The DFT code strained the relaxed crystal in r²SCAN0. Its largest moment is 0.43 μB. Its stresses are corrected for a coarse k-mesh by runs of r²SCAN. r²SCAN has next to no gap there, so that correction is rough. With unscreened exchange a metal's shear constants may be further off. In our tests of HSE06 on six metals, a third fewer k-points along each axis of the coarse mesh moved the bulk modulus by up to 1% and the shear modulus by up to 17%. None of the six had moments, and a magnet's moduli may move more. HSE06 is poor for d metals. In a magnetic alloy or element, r²SCAN0 has several states of the d orbitals, and one of lower symmetry may lie below this one. In our tests in HSE06 one did in four of eight such metals, by 0.04 to 0.21 eV per atom.", "Elastic constants in GPa (atoms relaxed under strains of about 2%, x along a and y in the plane of a and b): C₁₁ = 98.6, C₁₂ = 30.3, C₁₃ = 11.7, C₃₃ = 113, C₄₄ = 35.4.", "A polycrystal, by Hill's mean: bulk modulus 46.4 GPa, shear modulus 37.7 GPa, Young's modulus 88.9 GPa, Poisson's ratio 0.18.", "Held at the hybrid's lattice and not its own, and with its atoms relaxed, r²SCAN gives a bulk modulus of 40.1 GPa and a shear modulus of 29.7 GPa."], "on_the_method": {"caveats": ["The DFT code strained the relaxed crystal in r²SCAN0. Its largest moment is 0.43 μB. Its stresses are corrected for a coarse k-mesh by runs of r²SCAN.", "r²SCAN has next to no gap there, so that correction is rough. With unscreened exchange a metal's shear constants may be further off. In our tests of HSE06 on six metals, a third fewer k-points along each axis of the coarse mesh moved the bulk modulus by up to 1% and the shear modulus by up to 17%.", "None of the six had moments, and a magnet's moduli may move more. HSE06 is poor for d metals. In a magnetic alloy or element, r²SCAN0 has several states of the d orbitals, and one of lower symmetry may lie below this one. In our tests in HSE06 one did in four of eight such metals, by 0.04 to 0.21 eV per atom."]}}, "run_times": {"this_calculation": ["r²SCAN relaxation in a fixed cell for the elastic constants, 5 runs (2 atoms, 7,406 k-points, spin-polarised): from 9 s (1 step) to 1.7 min (4 steps) on 16 vCPUs (AMD EPYC), summing to 3.7 min.", "r²SCAN0 relaxation in a fixed cell for the elastic constants, 5 runs (2 atoms, 847 k-points, spin-polarised, 1 step): 2.0 to 9.2 min each on 16 vCPUs (AMD EPYC), summing to 24 min.", "r²SCAN single point for the elastic constants, 14 runs (2 atoms, spin-polarised): from 10 s (847 k-points) to 52 s (1,176 k-points) on 4 vCPUs (AMD EPYC), summing to 6.6 min.", "r²SCAN single point for the elastic constants, 3 runs (2 atoms, 7,406 k-points, spin-polarised): 52 to 54 s each on 4 vCPUs (AMD EPYC), summing to 2.6 min.", "r²SCAN single point for the elastic constants, 2 runs (2 atoms, 7,406 k-points, spin-polarised): 38 to 73 s each on 16 vCPUs.", "r²SCAN0 single point for the elastic constants, 2 runs (2 atoms, 1,176 k-points, spin-polarised): 8.0 to 10 min each on 16 vCPUs (Intel Xeon).", "r²SCAN0 single point for the elastic constants, unfinished (2 atoms, 1,176 k-points, spin-polarised): 5.0 h on 16 vCPUs (AMD EPYC).", "Together these used 93 vCPU-hours."]}}